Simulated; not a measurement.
{"formula": "Bi4GeS7", "space_group": "Cm", "property": "Seebeck coefficient against doping and temperature", "of": {"carriers": "electrons"}, "method": {"name": "Boltzmann equation at a constant relaxation time, on r²SCAN's bands with spin–orbit coupling and without rVV10", "program": "The DFT code and BoltzTraP2 26.3.1", "known_error": "In our tests on 18 doped crystals with gaps under 1 eV in r²SCAN, it missed 76 measured coefficients by 24 μV/K in the median, and nine in ten by under 100. Our checks add no k-points between the lines that a note describes, so a value can occasionally be off by several times what they show, above all where many bands cross near an edge, as in a supercell."}, "notes": ["The undoped values hang on the gap, and the coefficient above all on the assumption that electrons and holes have the same relaxation time. At 300 K they hold only for a perfect crystal, since a real one's defects can outnumber so few carriers.", "Each mass is that of one parabolic band with as many electrons and the same conductivity or Seebeck coefficient. Those are of the electrons alone, and count the undoped crystal's own among them.", "The values without an axis are for grains of all orientations side by side. In so low a symmetry the axes are the conductivity's principal ones, which are found anew at each doping and temperature.", "While one sign of carrier conducts, the coefficient depends on how the relaxation time changes with energy, and not on its length. The second set of values has scattering in proportion to the density of states, which in doped crystals missed measurements by more, nearly always falling short, and sometimes had the wrong sign.", "Doping only moves the Fermi level in the static crystal's bands, which is crude at 10²¹ per cm³. Phonon drag and polarons are left out, and whether the crystal can be so doped or so heated isn't calculated.", "The remaining notes are on the crystal's structure and ground state.", "The ground state's two gaps alone don't show whether spin–orbit coupling has inverted the bands.", "Without spin–orbit coupling, the gap in r²SCAN+rVV10 of a compound of Pb, Bi or Po can be far wider than the real one, as it is in PbTe and Bi₂Te₃.", "With spin–orbit coupling a gap in r²SCAN+rVV10 is usually too narrow, unless the bands are inverted, so it needn't be nearer the real one than the gap without."], "caution": "Some of these results are doubtful; see the notes after them.", "values": {"net_doping_per_cm3": [1e+18, 1e+19, 1e+20, 1e+21], "seebeck_coefficient_microvolt_per_K": {"300 K": [-334, -155, -48, null], "600 K": [-205, -228, -91, null], "900 K": [-132, -166, -132, null]}, "seebeck_coefficient_with_scattering_by_density_of_states_microvolt_per_K": {"300 K": [-279, -103, -17, null], "600 K": [-271, -173, -36, null], "900 K": [-191, -171, -61, null]}, "seebeck_coefficient_by_axis_microvolt_per_K": {"best conducting": {"300 K": [-337, -158, -52, null], "600 K": [-246, -238, -96, null], "900 K": [-176, -196, -136, null]}, "second": {"300 K": [-331, -152, -44, null], "600 K": [-205, -223, -83, null], "900 K": [-130, -161, -122, null]}, "third": {"300 K": [-322, -144, -24, null], "600 K": [52, -172, -74, null], "900 K": [127, 38, -140, null]}}, "conductivity_over_relaxation_time_1e18_per_ohm_m_s": {"300 K": [0.11, 1.0, 7.4, null], "600 K": [0.31, 0.93, 6.7, null], "900 K": [1.3, 1.6, 6.0, null]}, "conductivity_over_relaxation_time_by_axis_1e18_per_ohm_m_s": {"best conducting": {"300 K": [0.18, 1.7, 14, null], "600 K": [0.51, 1.6, 12, null], "900 K": [2.2, 2.7, 11, null]}, "second": {"300 K": [0.12, 1.1, 7.6, null], "600 K": [0.33, 0.99, 6.8, null], "900 K": [1.3, 1.6, 5.9, null]}, "third": {"300 K": [0.024, 0.22, 0.97, null], "600 K": [0.082, 0.18, 0.92, null], "900 K": [0.36, 0.36, 0.9, null]}}, "undoped_seebeck_coefficient_microvolt_per_K": {"300 K": -312, "600 K": -165, "900 K": -126}, "undoped_seebeck_coefficient_with_scattering_by_density_of_states_microvolt_per_K": {"300 K": -567, "600 K": -284, "900 K": -193}, "undoped_seebeck_coefficient_by_axis_microvolt_per_K": {"best conducting": {"300 K": -381, "600 K": -218, "900 K": -172}, "second": {"300 K": -309, "600 K": -166, "900 K": -125}, "third": {"300 K": 35, "600 K": 133, "900 K": 138}}, "undoped_conductivity_over_relaxation_time_1e18_per_ohm_m_s": {"300 K": 0.0039, "600 K": 0.27, "900 K": 1.3}, "undoped_conductivity_over_relaxation_time_by_axis_1e18_per_ohm_m_s": {"best conducting": {"300 K": 0.0062, "600 K": 0.44, "900 K": 2.1}, "second": {"300 K": 0.0044, "600 K": 0.29, "900 K": 1.3}, "third": {"300 K": 0.0012, "600 K": 0.08, "900 K": 0.36}}, "undoped_carriers_of_each_sign_per_cm3": {"300 K": 2.8e+16, "600 K": 2.4e+18, "900 K": 1.4e+19}, "fermi_level_above_the_conduction_band_bottom_eV": {"300 K": [-0.03, 0.04, 0.21, null], "600 K": [-0.08, 0.0, 0.19, null], "900 K": [-0.04, -0.02, 0.16, null]}, "conductivity_mass_in_electron_masses": {"300 K": [0.26, 0.27, 0.38, null], "600 K": [0.31, 0.32, 0.42, null], "900 K": [0.39, 0.39, 0.48, null]}, "seebeck_mass_in_electron_masses": {"300 K": [0.29, 0.3, 0.35, null], "600 K": [0.31, 0.32, 0.35, null], "900 K": [0.35, 0.35, 0.38, null]}, "highest_power_factor_over_relaxation_time_1e10_W_per_m_K2_s": {"300 K": 2.5, "600 K": 6.7, "900 K": 15}, "doping_at_that_power_factor_per_cm3": {"300 K": 1e+19, "600 K": 7e+20, "900 K": 9e+20}, "seebeck_coefficient_at_that_power_factor_microvolt_per_K": {"300 K": -138, "600 K": -55, "900 K": -80}, "with_a_coefficient_of_at_least_100_microvolt_per_K": {"highest_power_factor_over_relaxation_time_1e10_W_per_m_K2_s": {"600 K": 6.5, "900 K": 10}, "doping_at_that_power_factor_per_cm3": {"600 K": 4e+19, "900 K": 1e+20}, "seebeck_coefficient_at_that_power_factor_microvolt_per_K": {"600 K": -143, "900 K": -132}}, "gap_of_these_bands_eV": 0.33}, "structure": {"cell": {"a": 12.954, "b": 3.948, "c": 11.982, "beta": 105.05}, "sites": [["Bi", "2a", 0, 0, 0], ["Bi", "2a", 0.1419, 0, 0.426], ["Bi", "2a", 0.3061, 0, 0.1527], ["Bi", "2a", 0.6611, 0, 0.7484], ["Ge", "2a", 0.8962, 0, 0.5712], ["S", "2a", 0.0243, 0, 0.7722], ["S", "2a", 0.2789, 0, 0.6389], ["S", "2a", 0.3456, 0, 0.9436], ["S", "2a", 0.5272, 0, 0.5316], ["S", "2a", 0.662, 0, 0.0276], ["S", "2a", 0.7525, 0, 0.3532], ["S", "2a", 0.9615, 0, 0.2131]], "relaxed_in": "r²SCAN+rVV10", "starting_structure": "a calculated one from the Alexandria database"}, "ground_state": {"method": "r²SCAN+rVV10", "program": "dft", "energy_above_hull_meV_per_atom": 49, "magnetic_order": "none"}, "notes_on_the_results": {"notes": ["The undoped crystal's own electrons and holes change the coefficient by 10 μV/K or more up to 10¹⁹ per cm³ at 600 K and up to 10¹⁹ at 900 K, and the second set's often at heavier doping and lower temperature too. Those values hang on the gap, and on giving electrons and holes the same relaxation time. r²SCAN usually makes a gap too narrow. HSE06 gives these bands a gap of 0.56 eV.", "The bands have a gap of 0.33 eV, against a gap of 1.04 eV without spin–orbit coupling.", "Within 0.3 eV of their bottom, the conduction bands have minima at a point near k = (1, 0, −0.33) (2 valleys, in one spin–orbit branch). Here k is in the reciprocal axes of the conventional cell. Valleys with a barrier of under 15 meV between them count as one. Where the coupling parts the spins, a valley that is named for a point may lie beside it. Where two bands cross, the interpolation can make the crossing look like a valley.", "The sums count the calculated bands' states within 1.2 eV of the band edges, with BoltzTraP2's limit on the Fermi function's argument (fd._FD_XMAX) set to 60. For the second set, our script finds the mean squared velocity at each energy in bins of 0.005 meV, on up to eight randomly shifted k-meshes.", "BoltzTraP2 interpolated the bands from 1,700 k-points that symmetry leaves distinct, and misses further points near the edges by about 1 meV. The crystal's lattice planes lie up to 11.6 Å apart, so each k-point near a band edge was put on a line of 16 across the zone, at right angles to those planes. As a check, the sums were repeated with lines of half as many, and with a Fourier series that is smoother from one line to the next, each time with other random shifts. That changes the given tables of Seebeck coefficients and conductivities by 3% or less, with a coefficient's size taken as at least 86 μV/K and at most 500.", "A null Seebeck coefficient at one doping is where the Fermi level would lie over 0.5 eV beyond the gap, which wasn't calculated.", "The highest power factor is sought among the dopings of 10¹⁷ to 10²¹ per cm³ that give the coefficient the carriers' own sign, and leave the Fermi level within 0.5 eV of the gap. At 600 and 900 K it is still rising at one of those limits. At 600 and 900 K its coefficient is under 100 μV/K in size, so the carriers' own conduction of heat would leave a poor thermoelectric.", "The remaining notes are on the crystal's structure and ground state.", "The crystal's relaxation moved far from the starting structure.", "The crystal's strongest bonds, judged by their lengths, formed layers before its relaxation, and now form a three-dimensional network."]}, "run_times": {"this_property": ["r²SCAN single point, 2 runs (12 atoms): 11 s (36 k-points) and 24 s (150 k-points) on 4 vCPUs (AMD EPYC).", "r²SCAN single point with band energies (12 atoms, 36 k-points, bands at 100 k-points): 16 s on 16 vCPUs (AMD EPYC).", "r²SCAN single point with band energies, 2 runs (12 atoms, 36 k-points): 20 s (bands at 40 k-points) and 24 s (bands at 47 k-points) on 4 vCPUs (AMD EPYC).", "r²SCAN+SOC single point with band energies, 4 runs (12 atoms, 36 k-points): from 28 s (bands at 48 k-points) to 95 s (bands at 190 k-points) on 16 vCPUs (AMD EPYC), summing to 4.0 min.", "r²SCAN+SOC single point with band energies, 6 runs (12 atoms, 36 k-points): from 2.0 min to 3.0 min (both of those: bands at 211 k-points) on 16 vCPUs (Intel Xeon), summing to 14 min.", "BoltzTraP2, band interpolation and Boltzmann transport, 3 runs (12 atoms, 16 bands): from 65 s to 1.8 min (both of those: 1,700 irreducible k-points) on 4 vCPUs (Intel Xeon), summing to 4.1 min.", "BoltzTraP2, band interpolation and search for valleys (12 atoms, 16 bands, 438 irreducible k-points): 13 s on 4 vCPUs (AMD EPYC).", "Together these used 5.3 vCPU-hours."]}}